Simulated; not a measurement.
{"formula": "SnF4", "space_group": "I4/mmm", "property": "relaxed structure and ground state", "method": {"name": "r²SCAN0", "program": "dft", "in_general": "The crystal is relaxed with density functional theory in a plane-wave PAW code, using r²SCAN0, a hybrid of r²SCAN with a quarter of exact exchange, with spin. DFT starts from a learned potential's guess (PET-MAD or PET-OMat) where that lies near the starting structure, and from the starting structure too where the guess goes far. A few collinear magnetic orders are tried wherever a moment survives, and the relaxation keeps the starting symmetry unless such an order lowers it. All this is at 0 K, for perfectly ordered crystals, without zero-point energy, spin–orbit coupling, a Hubbard U or long-range dispersion forces. Here r²SCAN relaxes each crystal first and searches its magnetic orders. r²SCAN0 then relaxes it again on a coarser k-mesh, and its energy is corrected to the usual mesh by the change that r²SCAN shows between the two. In HSE06, where we tested it, that leaves an error of about 2 meV per atom in an insulator, and up to 20 in a metal. Where both functionals give a crystal no moments and a gap of over 0.15 eV, and r²SCAN shows that the coarser mesh displaces its structure, that is corrected in the same way."}, "structure": {"cell": {"a": 4.042, "c": 7.825}, "sites": [["Sn", "2a", 0, 0, 0], ["F", "4c", 0, 0.5, 0], ["F", "4e", 0, 0, 0.2392]], "relaxed_in": "r²SCAN0", "starting_structure": "a measured one from the Crystallography Open Database", "before_relaxation": {"space_group": "I4/mmm", "cell": {"a": 4.05, "c": 7.93}, "sites": [["Sn", "2a", 0, 0, 0], ["F", "4c", 0, 0.5, 0], ["F", "4e", 0, 0, 0.237]]}}, "values": {"volume_Å3_per_atom": 12.78, "density_g_per_cm3": 5.06, "formation_energy_eV_per_atom": -2.68, "band_gap_eV": 7.18, "least_direct_gap_eV": 7.41, "magnetic_order": "none"}, "measured": ["Measured at an unlisted temperature: a = 4.050 Å and c = 7.930 Å (Naturwissenschaften 49, 254, 1962; COD 1528582). The relaxed volume is 1.7% smaller. In the measured cell, the relaxed fractional coordinates put every atom within 0.02 Å of its measured place."], "notes_on_the_results": {"notes": ["Relaxed SnF₄: space group I4/mmm, 5 atoms in the primitive cell, 12.78 Å³ per atom, 5.06 g/cm³", "Neighbours: Sn has 6 F (2 at 1.87 and 4 at 2.02 Å) [SnF₆ octahedron]. F1 has 2 Sn at 2.02 Å (180° apart). F2 has 1 Sn at 1.87 Å.", "The strongest bonds, judged by their lengths, form layers, and the shortest contact between those is F–F at 2.86 Å.", "Formation energy: −2.680 eV per atom, from grey Sn (space group Fd-3m) and F₂ molecules.", "Magnetism: no moments.", "r²SCAN had relaxed the crystal to 13.08 Å³ per atom.", "Band gap (r²SCAN0): 7.18 eV, indirect, from the zone-boundary point k = (0.5, 0.5, 0) to Γ. The least direct gap is 7.41 eV, at Γ. On this structure r²SCAN's gap is 4.42 eV, and its least direct gap is 4.66 eV. Here k is in the reciprocal axes of the conventional cell."]}, "run_times": {"this_calculation": ["r²SCAN single point, 3 runs (5 atoms): from 3 s (75 k-points) to 5 s (128 k-points, spin-polarised) on 4 vCPUs, summing to 12 s.", "r²SCAN relaxation, 2 runs (5 atoms): 5 s (600 k-points, 2 steps) and 14 s (128 k-points, 7 steps) on 4 vCPUs.", "r²SCAN0 relaxation (5 atoms, 75 k-points, 8 steps): 10 s on 16 vCPUs (AMD EPYC).", "r²SCAN single point with band energies, 2 runs (5 atoms, 128 k-points): 3 s (bands at 7 k-points) and 7 s (bands at 90 k-points) on 4 vCPUs.", "r²SCAN0 single point with band energies (5 atoms, 75 k-points, bands at 1 k-point): 6 s on 16 vCPUs (AMD EPYC).", "Together these used 7.0 vCPU-minutes."]}}